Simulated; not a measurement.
{"material": "amorphous SiO₂/largely crystalline HfO₂ with an oxide layer of 75% Mg and 25% V", "family": "dipole layers between amorphous silica and largely crystalline hafnia", "design": {"dopant": "V", "codopant": "Mg", "share": 75}, "added_cations_1e14_per_cm2": {"Mg": 5.44, "V": 1.81}, "method": "Learned potentials made this structure. NEP89 quenched the two films, and PET-MAD relaxed them, and then, with every mass set to 25 u, melted the middle of the stack at 5000 K, held it at 3200 K for 4.5 ps, cooled it to 1400 K in 9 ps and then to 100 K, and relaxed it. r²SCAN at 500 eV (PAW, Γ point, dipole correction) then relaxed it for up to 12 steps, towards 0.12 eV/Å. Atoms tagged 0 stayed where the potentials put them, and those tagged 2 moved as one body. The undoped stacks' and crystalline oxides' values were calculated beforehand in the DFT code, with the same PAW files. A threshold shift is the vacuum step of a blank, which is the same stack with a layer of HfO₂, less this stack's.", "check_against_measurements": "This method missed its check: for six elements, differences between mean shifts were 0.32 V off, where 0.25 was allowed and predicting no change gives 0.44. That supports a large change's direction, and not its size. The other quantities are unchecked. No measured shift was compared for V.", "limits": "There is no silicon channel, gate metal or fixed charge, and the layer was put at the interface by hand. The potentials have no explicit long-range electrostatics. PET-MAD's energies favour large dipoles more than r²SCAN's do, so it probably exaggerates differences between layers. The slab's free faces can set its gap. The melt's height is fixed by an assumed volume for each oxide, which the added thickness mostly repeats.", "note": "This is one small glass. Its step scatters from glass to glass by 0.6 to 1.2 V, depending on the layer, so only the mean of many is a prediction. A state's shares are as the DFT code divides it among the atoms, and another division would give other shares.", "zero_of_the_shifts": "The blank only adds HfO₂ to HfO₂, which should shift nothing, yet its vacuum step lies 0.26 ± 0.05 V from that of the stack with no layer, for an unknown cause. So the zero of these shifts is unsure by about that much, and those from the blank were mostly more negative than the measured ones.", "threshold_shift_of_all_cells_V": {"mean": -0.298, "standard_error": 0.081, "cells": 127, "mean_from_the_stack_with_no_layer": -0.029}, "r2SCAN": {"vacuum_step_hafnia_less_silica_eV": -1.33, "slab_gap_eV": 2.057, "highest_filled_state_shares": {"O": 0.95, "Si": 0.0, "Hf": 0.04, "Mg": 0.0, "V": 0.0}, "lowest_empty_state_shares": {"O": 0.26, "Si": 0.01, "Hf": 0.02, "Mg": 0.01, "V": 0.7}, "threshold_shift_V": 0.041, "largest_force_left_eV_per_angstrom": 0.096, "dopants": {"Mg": {"effective_coordination_number": 4.22, "oxygen_bond_angstrom": 2.019, "share_of_its_oxygens_on_Si": 0.3, "share_of_its_oxygens_on_Hf": 0.78}, "V": {"effective_coordination_number": 4.08, "oxygen_bond_angstrom": 1.734, "share_of_its_oxygens_on_Si": 0.22, "share_of_its_oxygens_on_Hf": 0.67}}, "Si_O_Si_bridges": 43, "oxygens_on_one_Si": 10, "O_O_bonds": 0}, "structure_from_the_learned_potentials": {"cell_angstrom": [10.5, 10.5, 28.0], "elements": "O O O Si O Si Si Si Si O O O Si O O Si O O Si O Si O O Si O Si O Si O Si O O O O O Si O O Si O Si O O O O O O Si O O O O O O O Si O Si Si Si Si O Si O O O O O Si O O O O Hf O Hf Hf O O O O O O O O O Hf Hf O O O Hf O Hf O O O O Hf O Hf O O O Hf O Hf Hf O O O O Hf Hf Hf O Hf Hf O Hf O O O Hf Hf Hf O O O Hf O Hf O O O O O O O O Hf O O O Mg Mg O O O O Mg V Mg O O O O O Mg O V Mg O", "tags": "1010011110010111110000110000100011111101010100100001000111101011010101002212212212222111212111222221221121112122122111121111221212211121211112221111111111111111111", "positions_angstrom": [[3.206, 5.613, 9.598], [8.64, 5.703, 7.3], [2.016, 9.73, 8.882], [5.654, 4.928, 6.49], [6.681, 10.021, 8.6], [5.326, 0.32, 8.356], [1.506, 5.622, 14.33], [4.032, 6.684, 10.496], [1.824, 4.934, 9.043], [6.353, 4.644, 7.937], [8.553, 8.902, 7.182], [1.242, 2.557, 12.592], [1.719, 0.686, 8.281], [2.177, 1.326, 15.571], [6.228, 9.079, 11.361], [1.269, 0.933, 12.339], [4.544, 0.762, 9.72], [2.72, 0.567, 11.721], [2.967, 1.622, 5.712], [2.766, 3.223, 5.401], [8.082, 9.222, 8.679], [2.188, 3.916, 7.77], [7.657, 7.818, 9.407], [3.306, 1.534, 10.49], [8.873, 7.211, 5.153], [7.969, 4.474, 8.147], [9.904, 9.843, 5.141], [2.728, 4.519, 6.355], [1.204, 5.107, 12.83], [0.227, 0.651, 5.682], [0.451, 7.987, 6.523], [4.494, 1.259, 5.219], [9.583, 3.834, 11.933], [0.041, 0.646, 11.346], [8.305, 4.325, 9.704], [3.291, 8.804, 8.541], [1.944, 1.68, 9.549], [5.503, 7.121, 13.692], [8.563, 2.838, 5.759], [3.869, 2.88, 11.075], [8.208, 5.837, 5.729], [8.302, 0.011, 12.603], [2.876, 1.287, 7.306], [8.188, 1.862, 10.788], [8.455, 3.114, 7.373], [5.592, 3.574, 5.625], [2.945, 6.349, 14.462], [9.53, 8.482, 5.969], [0.432, 0.506, 7.298], [6.58, 5.996, 5.682], [1.726, 0.815, 5.02], [3.858, 8.172, 9.902], [4.114, 5.325, 6.616], [0.811, 6.047, 8.309], [7.326, 1.817, 5.344], [6.823, 7.722, 10.81], [6.993, 3.908, 12.004], [8.26, 3.461, 11.076], [4.162, 6.264, 13.408], [1.43, 6.865, 7.057], [8.959, 0.445, 11.156], [1.761, 5.754, 5.906], [0.703, 3.919, 11.858], [1.089, 4.235, 10.313], [8.563, 4.352, 5.074], [1.562, 6.497, 17.336], [5.712, 1.647, 7.458], [4.389, 9.646, 7.702], [5.797, 2.002, 5.887], [8.952, 10.031, 9.797], [2.737, 7.598, 7.687], [9.898, 2.016, 5.378], [8.255, 3.068, 21.167], [9.729, 10.067, 22.551], [6.888, 6.523, 17.374], [9.731, 3.067, 22.551], [1.892, 8.316, 21.448], [7.803, 6.97, 11.9], [0.525, 4.815, 22.919], [3.005, 6.566, 21.164], [2.291, 8.863, 15.502], [5.726, 6.568, 20.97], [8.584, 1.318, 22.98], [3.333, 4.817, 22.978], [8.253, 6.57, 21.168], [7.578, 1.14, 15.491], [5.486, 3.1, 18.821], [2.795, 8.141, 17.439], [0.524, 8.317, 22.922], [6.844, 3.035, 17.172], [5.725, 10.067, 20.97], [8.192, 1.468, 17.44], [1.649, 4.85, 19.289], [0.262, 6.44, 18.861], [0.478, 3.066, 20.963], [5.773, 1.316, 22.927], [3.007, 3.067, 21.163], [8.584, 8.319, 22.98], [4.479, 3.066, 22.554], [4.276, 4.748, 19.024], [7.142, 1.318, 21.455], [3.332, 1.318, 22.977], [9.627, 4.783, 18.949], [1.702, 8.242, 19.276], [7.144, 4.818, 21.454], [9.668, 1.1, 18.801], [5.475, 6.518, 18.796], [0.542, 10.112, 18.909], [0.476, 10.066, 20.964], [4.294, 3.17, 16.902], [0.476, 6.567, 20.965], [8.585, 4.82, 22.979], [8.013, 8.176, 17.658], [7.14, 8.318, 21.457], [1.894, 4.815, 21.448], [7.348, 10.021, 17.545], [2.881, 4.763, 17.53], [5.591, 10.269, 18.752], [9.375, 6.362, 16.913], [4.476, 10.066, 22.554], [1.992, 10.13, 17.514], [6.786, 4.791, 19.308], [9.604, 2.925, 17.02], [6.845, 5.742, 13.036], [1.893, 1.317, 21.447], [9.729, 6.567, 22.551], [0.304, 6.754, 14.574], [5.774, 4.816, 22.924], [4.062, 6.485, 17.246], [4.477, 6.566, 22.554], [5.728, 3.066, 20.969], [5.649, 1.887, 15.648], [6.966, 1.446, 19.221], [10.256, 10.469, 16.044], [3.331, 8.317, 22.976], [8.17, 5.649, 14.551], [0.524, 1.318, 22.919], [4.973, 0.463, 16.747], [4.45, 8.588, 18.549], [1.587, 1.316, 19.416], [0.249, 2.998, 18.869], [3.004, 10.067, 21.164], [8.253, 10.068, 21.167], [5.772, 8.317, 22.929], [8.804, 10.324, 14.562], [0.765, 2.791, 15.876], [4.398, 1.368, 19.076], [8.55, 8.349, 15.387], [5.481, 1.554, 13.659], [1.738, 3.008, 17.557], [8.043, 4.76, 17.723], [9.234, 6.782, 15.273], [3.054, 1.424, 17.584], [0.913, 0.063, 13.68], [3.448, 6.622, 12.0], [4.907, 4.791, 13.354], [5.66, 6.492, 10.664], [1.511, 4.487, 15.445], [5.134, 3.103, 12.428], [9.738, 8.35, 18.631], [1.391, 10.329, 15.433], [6.267, 0.038, 12.538], [6.87, 8.23, 19.333]]}, "structure_after_r2SCAN": {"cell_angstrom": [10.5, 10.5, 28.0], "elements": "O O O Si O Si Si Si Si O O O Si O O Si O O Si O Si O O Si O Si O Si O Si O O O O O Si O O Si O Si O O O O O O Si O O O O O O O Si O Si Si Si Si O Si O O O O O Si O O O O Hf O Hf Hf O O O O O O O O O Hf Hf O O O Hf O Hf O O O O Hf O Hf O O O Hf O Hf Hf O O O O Hf Hf Hf O Hf Hf O Hf O O O Hf Hf Hf O O O Hf O Hf O O O O O O O O Hf O O O Mg Mg O O O O Mg V Mg O O O O O Mg O V Mg O", "tags": "1010011110010111110000110000100011111101010100100001000111101011010101002212212212222111212111222221221121112122122111121111221212211121211112221111111111111111111", "positions_angstrom": [[3.185, 5.612, 9.604], [8.64, 5.703, 7.3], [2.014, 9.731, 8.882], [5.654, 4.928, 6.49], [6.681, 10.021, 8.6], [5.326, 0.328, 8.364], [1.797, 5.686, 14.091], [4.121, 6.675, 10.388], [1.824, 4.929, 9.024], [6.353, 4.644, 7.937], [8.553, 8.902, 7.182], [1.214, 2.562, 12.667], [1.719, 0.686, 8.281], [2.483, 1.24, 15.154], [6.263, 8.879, 11.336], [1.246, 0.934, 12.354], [4.571, 0.766, 9.755], [2.714, 0.578, 11.776], [2.967, 1.622, 5.712], [2.766, 3.223, 5.401], [8.082, 9.222, 8.679], [2.188, 3.916, 7.77], [7.777, 7.799, 9.382], [3.306, 1.521, 10.514], [8.873, 7.211, 5.153], [7.969, 4.474, 8.147], [9.904, 9.843, 5.141], [2.728, 4.519, 6.355], [1.478, 5.126, 12.612], [0.227, 0.651, 5.682], [0.451, 7.987, 6.523], [4.494, 1.259, 5.219], [9.674, 3.914, 11.92], [0.129, 0.678, 11.241], [8.371, 4.389, 9.685], [3.286, 8.81, 8.532], [1.97, 1.663, 9.553], [5.829, 7.049, 13.687], [8.563, 2.838, 5.759], [3.824, 2.892, 11.082], [8.208, 5.837, 5.729], [8.377, -0.042, 12.377], [2.876, 1.287, 7.306], [8.357, 1.92, 10.647], [8.455, 3.114, 7.373], [5.592, 3.574, 5.625], [3.232, 6.379, 14.347], [9.53, 8.482, 5.969], [0.432, 0.506, 7.298], [6.58, 5.996, 5.682], [1.726, 0.815, 5.02], [3.857, 8.182, 9.886], [4.114, 5.325, 6.616], [0.811, 6.047, 8.309], [7.326, 1.817, 5.344], [6.881, 7.565, 10.717], [7.117, 3.849, 11.963], [8.391, 3.49, 11.022], [4.472, 6.255, 13.333], [1.43, 6.865, 7.057], [9.058, 0.48, 11.002], [1.761, 5.754, 5.906], [0.798, 3.915, 11.804], [1.096, 4.137, 10.234], [8.563, 4.352, 5.074], [1.999, 6.494, 16.943], [5.712, 1.647, 7.458], [4.381, 9.667, 7.705], [5.797, 2.002, 5.887], [9.037, 10.076, 9.661], [2.737, 7.598, 7.687], [9.898, 2.016, 5.378], [8.669, 3.042, 20.736], [10.143, 10.041, 22.121], [7.35, 6.514, 16.964], [10.145, 3.041, 22.121], [2.306, 8.291, 21.018], [7.863, 6.751, 11.765], [0.939, 4.789, 22.489], [3.419, 6.541, 20.733], [2.623, 8.861, 15.112], [6.14, 6.543, 20.539], [8.998, 1.293, 22.55], [3.747, 4.791, 22.547], [8.667, 6.544, 20.737], [7.992, 1.105, 15.129], [5.914, 3.076, 18.421], [3.249, 8.101, 17.056], [0.938, 8.292, 22.492], [7.29, 3.01, 16.782], [6.139, 10.042, 20.54], [8.641, 1.434, 17.076], [2.066, 4.826, 18.865], [0.682, 6.443, 18.457], [0.892, 3.041, 20.533], [6.187, 1.291, 22.496], [3.421, 3.042, 20.733], [8.998, 8.294, 22.55], [4.893, 3.04, 22.123], [4.693, 4.712, 18.598], [7.556, 1.293, 21.025], [3.746, 1.292, 22.546], [10.05, 4.769, 18.464], [2.125, 8.234, 18.835], [7.558, 4.792, 21.023], [10.056, 1.166, 18.54], [5.912, 6.487, 18.374], [0.888, 10.119, 18.444], [0.89, 10.04, 20.534], [4.727, 3.1, 16.495], [0.89, 6.542, 20.534], [8.999, 4.794, 22.549], [8.463, 8.181, 17.32], [7.554, 8.293, 21.026], [2.308, 4.79, 21.018], [7.786, 10.007, 17.184], [3.281, 4.744, 17.126], [6.011, 10.24, 18.347], [9.865, 6.525, 16.587], [4.89, 10.041, 22.124], [2.489, 10.112, 17.14], [7.21, 4.768, 18.884], [10.061, 2.835, 16.584], [7.116, 5.607, 13.088], [2.307, 1.292, 21.017], [10.143, 6.542, 22.121], [0.647, 6.879, 14.22], [6.187, 4.791, 22.494], [4.507, 6.453, 16.841], [4.89, 6.54, 22.124], [6.142, 3.041, 20.539], [6.049, 1.829, 15.322], [7.375, 1.425, 18.816], [10.633, 10.277, 16.231], [3.745, 8.291, 22.545], [8.608, 5.52, 14.429], [0.938, 1.292, 22.489], [5.376, 0.378, 16.387], [4.88, 8.541, 18.171], [2.015, 1.282, 18.961], [0.679, 2.988, 18.437], [3.418, 10.042, 20.734], [8.667, 10.042, 20.737], [6.186, 8.291, 22.498], [9.19, 10.308, 14.201], [1.167, 2.776, 15.399], [4.83, 1.347, 18.699], [8.861, 8.363, 14.994], [5.692, 1.508, 13.392], [2.179, 2.978, 17.12], [8.439, 4.738, 17.288], [9.602, 6.83, 14.951], [3.457, 1.422, 17.274], [0.7, 0.114, 13.683], [3.745, 6.639, 11.953], [5.137, 4.747, 13.308], [5.727, 6.421, 10.333], [1.775, 4.539, 15.176], [5.253, 3.094, 12.271], [10.114, 8.325, 18.409], [1.706, 10.259, 15.337], [6.385, -0.096, 12.408], [7.27, 8.197, 18.924]]}, "run_times": ["melt and quench of 2 cells with the learned potential PET-MAD, 64 runs (163 atoms): 3,228 to 6,364 s each on 4 vCPUs (AMD EPYC, Intel Xeon).", "r²SCAN relaxation, 128 runs (163 atoms): 107 to 753 s each on 16 vCPUs (AMD EPYC, Intel Xeon).", "HSE06 single point, 4 runs (163 atoms): 547 to 902 s each on 16 vCPUs (AMD EPYC, Intel Xeon)."]}